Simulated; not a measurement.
{"series": "Knocking Si, kicked with any ligands of its own, off Si(100)-(2×1), with one H on each dimer atom, along the normal, after a modification (added HCl)", "what_changes": "the coverage, and with it the site", "about": "These values are gathered from the members' own records, and the series may have further members that aren't given here. A pair of members is compared in the methods that have both. The methods disagree on it if two put it in opposite orders, each by more than any stated margin, and it's otherwise too close to tell if one is within that margin. Signs are counted likewise. A percentage is null where the mean size is within the margin. Agreement between methods doesn't show that they're right.", "quantities": [{"quantity": "the least kick that takes it off, in eV", "methods_and_checks": ["Molecular dynamics in r²SCAN in VASP, on few k-points, with each threshold found to within 3%. Where surfaces are compared, each has one site, chosen for its few bonds to the host, and beside a foreign atom if any is. It needn't be the easiest site. A group's atoms all get the same velocity, and the threshold for a recoil of just one of them could be quite different. A sample was searched again in other functionals. Three thresholds in r²SCAN were checked against electron-beam damage. A threshold's largest part is the energy to free an atom, which was checked by 24 elements' cohesive energies, without zero-point or spin–orbit terms. In r²SCAN those are a mean of 0.36 eV (6%) off, and the differences between elements 0.51 eV (25%), of which 94% have the right sign. The three thresholds meet the marks that were set beforehand, but those differences miss theirs, of 20%, so a comparison between elemental solids is rough."], "members": [{"member": "none: SiH from atom 48, with 3 bonds to Si", "r²SCAN": 9.39}, {"member": "1 in the cell, or 0.8 per nm²: SiH₂ from atom 71, with 2 bonds to Si", "r²SCAN": 6.27}, {"member": "2 in the cell, or 1.7 per nm²: SiH₂ from atom 66, with 2 bonds to Si", "r²SCAN": 6.29}, {"member": "3 in the cell, or 2.5 per nm²: SiHCl₂ from atom 72, with 1 bond to Si", "r²SCAN": 4.2}, {"member": "4 in the cell, or 3.4 per nm²: SiCl₃ from atom 76, with 1 bond to Si", "r²SCAN": 4.19}, {"member": "6 in the cell, or 5.1 per nm²: SiCl₃ from atom 79, with 1 bond to Si", "r²SCAN": 4.33}]}, {"quantity": "the frozen removal energy, in eV", "methods_and_checks": ["In VASP, on few k-points. The energy to take the kicked atoms far away with every atom frozen, theirs and the slab's, as single points on the r²SCAN structure. The slab and the free atoms are each neutral, and each the lowest that a few starting spins led to. The other methods start from r²SCAN's electronic states, and only rVV10 has long-range dispersion. Nothing relaxes, so it's more than a desorption energy. It can't be measured."], "members": [{"member": "none: SiH from atom 48, with 3 bonds to Si", "r²SCAN": 7.1, "r²SCAN+rVV10": 7.25, "PBEsol": 7.16, "RPBE": 6.42, "HSE06": 7.18}, {"member": "1 in the cell, or 0.8 per nm²: SiH₂ from atom 71, with 2 bonds to Si", "r²SCAN": 5.1, "r²SCAN+rVV10": 5.17, "PBEsol": 5.06, "RPBE": 4.37, "HSE06": 5.06}, {"member": "2 in the cell, or 1.7 per nm²: SiH₂ from atom 66, with 2 bonds to Si", "r²SCAN": 5.12, "r²SCAN+rVV10": 5.32, "PBEsol": 5.08, "RPBE": 4.39, "HSE06": 5.08}, {"member": "3 in the cell, or 2.5 per nm²: SiHCl₂ from atom 72, with 1 bond to Si", "r²SCAN": 2.9, "r²SCAN+rVV10": 3.16, "PBEsol": 2.98, "RPBE": 2.44, "HSE06": 2.87}, {"member": "4 in the cell, or 3.4 per nm²: SiCl₃ from atom 76, with 1 bond to Si", "r²SCAN": 2.91, "r²SCAN+rVV10": 3.21, "PBEsol": 3.01, "RPBE": 2.37, "HSE06": 2.86}, {"member": "6 in the cell, or 5.1 per nm²: SiCl₃ from atom 79, with 1 bond to Si", "r²SCAN": 2.93, "r²SCAN+rVV10": 3.27, "PBEsol": 3.01, "RPBE": 2.35, "HSE06": 2.85}], "agreement": {"margin": 0.1, "all methods": {"on_each_member's_sign": {"agree": 6, "disagree": 0}, "on_each_pair's_order": {"agree": 11, "disagree": 0, "too_close_to_tell": 4}}, "r²SCAN+rVV10 against r²SCAN": {"on_each_member's_sign": {"agree": 6, "disagree": 0}, "on_each_pair's_order": {"agree": 11, "disagree": 0, "too_close_to_tell": 4}, "mean_difference": 0.22, "mean_absolute_difference_as_percent_of_the_mean_size": 5.1, "mean_absolute_difference_in_changes_between_members_as_percent_of_their_mean_size": 6.2}, "PBEsol against r²SCAN": {"on_each_member's_sign": {"agree": 6, "disagree": 0}, "on_each_pair's_order": {"agree": 11, "disagree": 0, "too_close_to_tell": 4}, "mean_difference": 0.04, "mean_absolute_difference_as_percent_of_the_mean_size": 1.5, "mean_absolute_difference_in_changes_between_members_as_percent_of_their_mean_size": 3.6}, "RPBE against r²SCAN": {"on_each_member's_sign": {"agree": 6, "disagree": 0}, "on_each_pair's_order": {"agree": 11, "disagree": 0, "too_close_to_tell": 4}, "mean_difference": -0.62, "mean_absolute_difference_as_percent_of_the_mean_size": 14.3, "mean_absolute_difference_in_changes_between_members_as_percent_of_their_mean_size": 6.8}, "HSE06 against r²SCAN": {"on_each_member's_sign": {"agree": 6, "disagree": 0}, "on_each_pair's_order": {"agree": 11, "disagree": 0, "too_close_to_tell": 4}, "mean_difference": -0.0267, "mean_absolute_difference_as_percent_of_the_mean_size": 1.2, "mean_absolute_difference_in_changes_between_members_as_percent_of_their_mean_size": 2.9}}}]}